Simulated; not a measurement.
{"formula": "ScV2Fe9", "space_group": "R-3m", "property": "orbital make-up of the electronic states", "method": {"name": "r²SCAN, with Löwdin's projections of the states", "program": "our DFT code", "known_error": "In our tests on 61 crystals, our DFT code and VASP agreed within 0.05 eV on a centre and 1 point on a share nine times in ten, but another choice of orbitals often changes a share by 10 to 60% of itself, and typically moves a centre by 0.1 eV, or by 0.3 for an early metal's d and 0.7 for a metal's p."}, "notes": ["Our DFT code projects the states on free atoms' orbitals, made orthogonal by Löwdin's method, and our own script averages over energy, so counts and shares are approximate.", "A shell's centre is the mean energy of the middle 80% of its filled states, over all its element's atoms, and its marks are the means around their 10% and 90% points. Its count includes its share of the bonds, so a formally empty shell has one too.", "Energies are from the Fermi level, and states are counted down to −12 eV, or −17 for Sc 3d and V 3d. A shell may have gaps between its marks, so its centre is a mean and needn't be a level. Weight in a distant band can pull a mark far out, and the centre too.", "Densities of states are of both spins, and are converged to about 5%, except beside narrow peaks and in dips. Those at the Fermi level are averaged over about 0.1 eV, so beside a steep edge they take in its tail.", "The rest of the states lies in shells that aren't named, such as most elements' outer s, or in no orbital, as between the atoms. Most metals' empty p shells aren't projected on, so their neighbours' counts and shares take in part of that weight.", "The d shell of Sc is wide enough to take in part of the neighbours' states, so its weight in the filled states and at the Fermi level can be too high.", "The remaining notes are on the crystal's structure and ground state.", "r²SCAN puts the magnetic metals Cr, Fe and Co too low in energy beside many of their compounds, so one that has been made can seem unstable, most of all where that element is among its competing phases.", "r²SCAN can give a metal moments that are too large, or that the real one lacks, and can choose the wrong order."], "structure": {"cell": {"a": 4.854, "c": 23.448}, "sites": [["Sc", "3a", 0, 0, 0], ["V", "6c", 0, 0, 0.1437], ["Fe", "3b", 0, 0, 0.5], ["Fe", "6c", 0, 0, 0.333], ["Fe", "18h", 0.1659, 0.8341, 0.2474]], "relaxed_in": "r²SCAN", "starting_structure": "a calculated one from the Alexandria database"}, "values": {"filled_shells": {"Sc 3d": {"electrons_per_atom": 1.9, "centre_eV": -2.12, "lower_mark_eV": -4.5, "upper_mark_eV": -0.7}, "V 3d": {"electrons_per_atom": 3.8, "centre_eV": -1.96, "lower_mark_eV": -3.8, "upper_mark_eV": -0.4}, "Fe 3d": {"electrons_per_atom": 6.8, "centre_eV": -2.56, "lower_mark_eV": -4.4, "upper_mark_eV": -0.9}}, "states_at_the_fermi_level_per_eV_per_atom": 0.57, "mean_states_per_eV_per_atom_in_ranges_from_the_fermi_level": {"−1.5 to 0 eV": 1.1, "−0.3 to 0 eV": 0.65, "0 to 0.3 eV": 0.47, "0 to 1.5 eV": 0.9}, "shares_at_the_fermi_level_percent": {"Fe 3d": 49, "V 3d": 33, "Sc 3d": 3, "the rest": 16}, "states_at_the_fermi_level_per_eV_per_atom_of_its_element": {"Sc 3d": 0.19, "V 3d": 1.12, "Fe 3d": 0.37}}, "ground_state": {"method": "r²SCAN", "program": "our DFT code", "energy_above_hull_meV_per_atom": 100, "magnetic_order": "ferrimagnetic"}, "notes_on_the_results": {"notes": ["Within 1.5 eV of the Fermi level the density of states, per eV and atom and averaged over about 0.1 eV, is highest (1.72) at the lower end of that range. Within 1.5 eV of the Fermi level it is lowest (0.46) at +0.15 eV."]}, "run_times": {"this_property": ["Our DFT code, r²SCAN single point with density of states (12 atoms, 9×9×9 k-mesh, 16×16×16 k-mesh for the density of states, spin-polarised): 58 s on 16 vCPUs (AMD EPYC)."]}}